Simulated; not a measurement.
{"formula": "C10H14Cu2I2N4Se2", "space_group": "P2_1/c", "property": "effective masses", "method": {"name": "r²SCAN+rVV10 without spin–orbit coupling or phonons, as the bare bands' conductivity masses, averaged over each edge's carriers at 300 K", "program": "The DFT code and BoltzTraP2 26.3.1"}, "notes": ["The layers lie in the bc plane.", "A carrier's mass is the harmonic mean over directions.", "The distance to the next band is the least at one k-point, among the states within 0.1 eV of the edge.", "Spin–orbit coupling on its heavy atoms can change the masses markedly.", "Values are capped at 50 mₑ. A heavier mass is only rough, and the interpolation's noise can make it far too light.", "Coordinates of k are in the reciprocal axes of the conventional cell.", "The remaining notes are on the crystal's structure and ground state.", "r²SCAN binds monovalent Cu in halides too weakly against divalent Cu and the metal, by 0.3 to 0.5 eV for each Cu atom in our tests against measurement. So it makes the real CuCl, CuBr and CuI unstable, and halides with less Cu too stable.", "r²SCAN+rVV10 puts Cu's and Ag's filled d levels too high, so such a compound's gap is typically 0.6 to 1.1 eV too narrow, and can close."], "caution": "Some of these results are doubtful; see the notes after them.", "values": {"electron_mass_mₑ": 4.1, "electron_masses_by_direction_mₑ": {"at 11° from c": 2.9, "along b": 3.2, "at 11° from the normal to the bc plane": 13}, "electron_mass_within_layers_mₑ": 3.1, "electron_density_of_states_mass_mₑ": 4.6, "effective_density_of_conduction_states_at_300_K_per_cm3": 2.5e+20, "conduction_bottom_at": "near k = (0.23, 0, 0.06)", "distance_to_the_next_conduction_band_eV": 0.0, "hole_mass_mₑ": 8.5, "hole_masses_by_direction_mₑ": {"along c": 3.6, "along b": 15, "normal to the bc plane": "over 50"}, "hole_mass_within_layers_mₑ": 5.8, "hole_density_of_states_mass_mₑ": 12, "effective_density_of_valence_states_at_300_K_per_cm3": 1e+21, "valence_top_at": "zone-boundary point k = (0.5, 0, 0)", "distance_to_the_next_valence_band_eV": 0.0}, "structure": {"cell": {"a": 9.788, "b": 10.547, "c": 7.909, "beta": 102.94}, "sites": [["Cu", "4e", 0.0642, 0.1213, 0.0348], ["C", "4e", 0.0485, 0.5316, 0.9493], ["C", "4e", 0.2384, 0.1262, 0.4576], ["C", "4e", 0.295, 0.5443, 0.1259], ["C", "4e", 0.4098, 0.0313, 0.6495], ["C", "4e", 0.4634, 0.2432, 0.5334], ["N", "4e", 0.1905, 0.0152, 0.5072], ["N", "4e", 0.3733, 0.1358, 0.5443], ["H", "4e", 0.0135, 0.5117, 0.8108], ["H", "4e", 0.0518, 0.634, 0.9702], ["H", "4e", 0.2768, 0.634, 0.182], ["H", "4e", 0.4188, 0.171, 0.0765], ["H", "4e", 0.4331, 0.7234, 0.8864], ["H", "4e", 0.4719, 0.243, 0.8996], ["H", "4e", 0.5136, 0.0214, 0.7307], ["Se", "4e", 0.1381, 0.2454, 0.3057], ["I", "4e", 0.209, 0.591, 0.5619]], "relaxed_in": "r²SCAN+rVV10", "starting_structure": "a measured one from the Crystallography Open Database"}, "ground_state": {"method": "r²SCAN+rVV10", "program": "dft", "energy_above_hull_meV_per_atom": 210, "magnetic_order": "none"}, "notes_on_the_results": {"notes": ["The valence band comes within 0.02 eV of its top at a point near k = (0.23, 0, 0.06) too.", "Holes, whose edge lies at the zone-boundary point k = (0.5, 0, 0): 3.65 mₑ along c, 14.8 along b and 88 normal to the bc plane, with a harmonic mean of 8.49. Within the layers the mass runs from 3.65 mₑ along c to 14.8 along b, with a harmonic mean of 5.85. Their band comes within 0.02 eV of that edge at a point near k = (0.23, 0, 0.06), where the gap counts as direct. Their density-of-states mass, with all bands and valleys, is 12.0 mₑ. Two bands meet at the edge, to within 5 meV."], "on_the_method": {"known_error": "We have no test on bands as narrow as its electrons' and holes', whose masses depend strongly on the functional, and whose real carriers often hop as small polarons."}}, "run_times": {"this_property": ["r²SCAN+rVV10 single point with band energies, 6 runs (68 atoms, 12 k-points): from 13 s (bands at 2 k-points) to 1.9 min (bands at 320 k-points) on 16 vCPUs (AMD EPYC), summing to 7.1 min.", "BoltzTraP2, band interpolation and Boltzmann transport (68 atoms, 11 bands, 431 irreducible k-points): 3 s on 4 vCPUs (Intel Xeon).", "Together these used 1.9 vCPU-hours."]}}